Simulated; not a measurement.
{"material": "amorphous SiO₂/largely crystalline HfO₂ with an oxide layer of Rb", "family": "dipole layers between amorphous silica and largely crystalline hafnia", "design": {"dopant": "Rb", "codopant": null, "share": 50}, "added_cations_1e14_per_cm2": {"Rb": 7.26}, "method": "Learned potentials made this structure. NEP89 quenched the two films, and PET-MAD relaxed them, and then, with every mass set to 25 u, melted the middle of the stack at 5000 K, held it at 3200 K for 4.5 ps, cooled it to 1400 K in 9 ps and then to 100 K, and relaxed it. r²SCAN at 500 eV (PAW, Γ point, dipole correction) then relaxed it for up to 12 steps, towards 0.12 eV/Å. Atoms tagged 0 stayed where the potentials put them, and those tagged 2 moved as one body. The undoped stacks' and crystalline oxides' values were calculated beforehand in the DFT code, with the same PAW files. A threshold shift is the vacuum step of a blank, which is the same stack with a layer of HfO₂, less this stack's.", "check_against_measurements": "This method missed its check: for six elements, differences between mean shifts were 0.32 V off, where 0.25 was allowed and predicting no change gives 0.44. That supports a large change's direction, and not its size. The other quantities are unchecked. No measured shift was compared for Rb.", "limits": "There is no silicon channel, gate metal or fixed charge, and the layer was put at the interface by hand. The potentials have no explicit long-range electrostatics. PET-MAD's energies favour large dipoles more than r²SCAN's do, so it probably exaggerates differences between layers. The slab's free faces can set its gap. The melt's height is fixed by an assumed volume for each oxide, which the added thickness mostly repeats.", "note": "This is one small glass. Its step scatters from glass to glass by 0.6 to 1.2 V, depending on the layer, so only the mean of many is a prediction. A state's shares are as the DFT code divides it among the atoms, and another division would give other shares.", "zero_of_the_shifts": "The blank only adds HfO₂ to HfO₂, which should shift nothing, yet its vacuum step lies 0.26 ± 0.05 V from that of the stack with no layer, for an unknown cause. So the zero of these shifts is unsure by about that much, and those from the blank were mostly more negative than the measured ones.", "threshold_shift_of_all_cells_V": {"mean": -2.166, "standard_error": 0.126, "cells": 112, "mean_from_the_stack_with_no_layer": -1.906}, "r2SCAN": {"vacuum_step_hafnia_less_silica_eV": 0.54, "slab_gap_eV": 3.089, "highest_filled_state_shares": {"Si": 0.0, "O": 0.93, "Hf": 0.04, "Rb": 0.03}, "lowest_empty_state_shares": {"Si": 0.13, "O": 0.59, "Hf": 0.02, "Rb": 0.26}, "threshold_shift_V": -1.391, "largest_force_left_eV_per_angstrom": 0.405, "dopants": {"Rb": {"effective_coordination_number": 3.91, "oxygen_bond_angstrom": 2.794, "share_of_its_oxygens_on_Si": 0.35, "share_of_its_oxygens_on_Hf": 0.65}}, "Si_O_Si_bridges": 47, "oxygens_on_one_Si": 2, "O_O_bonds": 0}, "structure_from_the_learned_potentials": {"cell_angstrom": [10.5, 10.5, 30.0], "elements": "Si O Si O O O O O O Si O O O O Si Si O Si O Si O O O O Si O Si Si O O Si O O Si Si Si O O O Si O Si O O O Si Si Si Si O O O O O O O O O O O Si Si O O Si O O Si O O O O O O O Hf Hf O O Hf O O O Hf O O Hf O Hf O O Hf O Hf O O Hf Hf O O Hf O O Hf O O O O Hf Hf Hf O O O O O Hf O Hf O O O O O O O O Hf Hf O O O Hf Hf Hf O O O O O O Hf Hf O O O Rb Rb Rb Rb O Rb Rb Rb O Rb", "tags": "000101000011010100011110011110011111011001010010000110010001110111100011112121111121212121212111112212112121222211122122222112111221221212221222111111111111", "positions_angstrom": [[9.522, 5.212, 6.722], [1.116, 10.161, 7.932], [8.882, 2.516, 6.715], [1.517, 9.936, 12.055], [2.77, 6.05, 5.889], [8.148, 3.139, 12.625], [8.828, 3.955, 5.938], [6.67, 3.954, 9.288], [2.35, 8.626, 6.007], [1.227, 9.735, 6.342], [0.473, 7.571, 12.806], [9.474, 5.419, 12.809], [7.623, 1.512, 6.448], [4.501, 8.352, 10.324], [9.323, 7.994, 6.661], [3.364, 4.431, 9.447], [2.025, 3.406, 5.627], [4.542, 7.228, 9.172], [2.175, 1.933, 7.677], [2.686, 0.393, 11.428], [8.394, 1.059, 10.943], [0.775, 1.842, 9.855], [2.452, 1.937, 11.86], [5.944, 7.46, 8.354], [6.15, 8.318, 6.974], [4.062, 10.284, 12.034], [9.539, 6.951, 12.275], [10.309, 8.063, 9.696], [2.795, 0.297, 9.82], [8.635, 5.38, 8.089], [1.447, 2.0, 6.22], [7.298, 9.166, 10.736], [6.127, 2.206, 11.265], [7.048, 7.918, 11.786], [9.313, 4.028, 11.98], [1.359, 2.834, 11.011], [1.71, 0.561, 5.499], [4.275, 3.146, 9.795], [6.785, 6.497, 11.208], [3.375, 7.465, 6.457], [9.518, 6.581, 5.879], [7.463, 1.685, 12.147], [7.717, 8.217, 6.554], [4.18, 5.778, 9.864], [3.365, 7.484, 8.083], [2.111, 4.739, 6.603], [1.581, 8.309, 11.874], [8.258, 4.146, 9.064], [6.875, 0.624, 7.614], [3.033, 4.495, 7.898], [9.944, 7.774, 8.167], [5.72, 8.377, 12.722], [0.248, 3.259, 12.1], [5.924, 9.937, 7.066], [8.842, 2.826, 8.313], [9.833, 9.549, 10.124], [4.935, 7.755, 6.002], [0.576, 4.932, 7.101], [10.242, 9.147, 5.973], [1.348, 7.965, 10.294], [8.352, 10.199, 10.062], [5.807, 2.653, 9.729], [5.98, 1.523, 8.606], [9.551, 6.991, 10.658], [4.389, 8.691, 11.882], [9.06, 4.29, 10.436], [8.345, 7.882, 12.848], [1.67, 0.915, 8.83], [10.326, 1.927, 6.343], [8.086, 10.448, 8.459], [2.064, 4.182, 10.421], [3.064, 7.861, 12.409], [10.225, 1.216, 18.889], [8.297, 8.984, 20.318], [1.43, 4.709, 24.496], [1.436, 10.357, 19.205], [8.435, 6.154, 22.966], [4.867, 3.584, 20.353], [10.213, 6.391, 19.075], [10.01, 7.889, 20.342], [8.464, 1.22, 20.827], [1.343, 1.14, 20.871], [6.678, 2.318, 22.49], [10.155, 2.578, 20.373], [1.423, 2.266, 24.433], [2.48, 2.408, 15.236], [3.179, 3.561, 24.072], [1.386, 8.626, 20.714], [6.68, 3.568, 24.076], [1.358, 3.811, 20.53], [4.933, 9.96, 24.493], [3.083, 2.776, 20.384], [10.177, 7.561, 22.475], [3.2, 7.77, 20.328], [6.776, 1.134, 18.857], [10.304, 9.185, 18.814], [8.595, 0.01, 18.897], [4.935, 0.196, 18.948], [6.683, 10.288, 22.679], [8.436, 9.966, 24.49], [6.696, 2.598, 20.316], [3.183, 5.032, 22.681], [4.655, 0.927, 16.992], [6.744, 7.632, 20.197], [10.18, 10.287, 22.669], [7.04, 3.804, 18.679], [3.178, 2.311, 22.485], [9.98, 3.852, 18.625], [4.933, 0.903, 22.97], [10.183, 8.815, 24.059], [1.431, 0.9, 22.958], [10.172, 2.315, 22.479], [8.412, 10.246, 16.997], [3.116, 1.238, 19.12], [8.415, 6.433, 20.9], [8.431, 2.273, 24.442], [4.933, 6.15, 22.969], [7.182, 0.869, 13.437], [3.184, 8.813, 24.063], [6.693, 7.566, 22.484], [3.187, 7.56, 22.48], [3.185, 10.284, 22.672], [4.927, 4.712, 24.501], [2.673, 3.509, 18.208], [4.962, 6.792, 20.796], [1.432, 7.518, 24.428], [5.891, 8.964, 18.997], [1.222, 4.988, 18.454], [8.472, 5.069, 19.274], [8.443, 7.522, 24.441], [6.682, 5.039, 22.687], [5.042, 1.006, 20.836], [8.431, 0.907, 22.964], [1.432, 6.146, 22.962], [2.836, 1.815, 17.028], [4.926, 2.268, 24.446], [8.453, 3.751, 20.806], [4.938, 7.519, 24.439], [8.432, 4.716, 24.497], [10.182, 5.033, 22.676], [3.292, 9.267, 19.046], [6.688, 8.816, 24.069], [10.178, 3.562, 24.068], [1.434, 9.96, 24.483], [1.21, 5.628, 16.681], [7.237, 6.57, 18.602], [10.18, 7.824, 16.55], [6.393, 8.928, 16.032], [4.655, 1.401, 14.128], [7.369, 2.277, 16.458], [1.612, 0.278, 17.207], [1.663, 4.773, 14.338], [4.849, 5.271, 18.097], [5.296, 4.818, 12.379], [2.507, 6.258, 19.425], [10.426, 0.7, 15.076]]}, "structure_after_r2SCAN": {"cell_angstrom": [10.5, 10.5, 30.0], "elements": "Si O Si O O O O O O Si O O O O Si Si O Si O Si O O O O Si O Si Si O O Si O O Si Si Si O O O Si O Si O O O Si Si Si Si O O O O O O O O O O O Si Si O O Si O O Si O O O O O O O Hf Hf O O Hf O O O Hf O O Hf O Hf O O Hf O Hf O O Hf Hf O O Hf O O Hf O O O O Hf Hf Hf O O O O O Hf O Hf O O O O O O O O Hf Hf O O O Hf Hf Hf O O O O O O Hf Hf O O O Rb Rb Rb Rb O Rb Rb Rb O Rb", "tags": "000101000011010100011110011110011111011001010010000110010001110111100011112121111121212121212111112212112121222211122122222112111221221212221222111111111111", "positions_angstrom": [[9.522, 5.212, 6.722], [1.116, 10.161, 7.932], [8.882, 2.516, 6.715], [1.526, 9.961, 12.004], [2.77, 6.05, 5.889], [8.148, 3.072, 12.642], [8.828, 3.955, 5.938], [6.67, 3.954, 9.288], [2.35, 8.626, 6.007], [1.227, 9.735, 6.342], [0.444, 7.59, 12.741], [9.459, 5.395, 12.812], [7.623, 1.512, 6.448], [4.468, 8.377, 10.304], [9.323, 7.994, 6.661], [3.354, 4.44, 9.455], [2.025, 3.406, 5.627], [4.542, 7.228, 9.172], [2.175, 1.933, 7.677], [2.72, 0.421, 11.424], [8.286, 0.973, 11.002], [0.768, 1.838, 9.847], [2.452, 1.952, 11.852], [5.944, 7.46, 8.354], [6.15, 8.318, 6.974], [4.072, 10.307, 12.066], [9.513, 6.924, 12.253], [10.284, 8.046, 9.706], [2.819, 0.326, 9.808], [8.635, 5.38, 8.089], [1.447, 2.0, 6.22], [7.264, 9.047, 10.665], [6.09, 2.252, 11.229], [6.987, 7.836, 11.763], [9.298, 3.986, 11.995], [1.35, 2.834, 11.014], [1.71, 0.561, 5.499], [4.25, 3.14, 9.735], [6.658, 6.412, 11.236], [3.375, 7.465, 6.457], [9.518, 6.581, 5.879], [7.332, 1.67, 12.168], [7.717, 8.217, 6.554], [4.153, 5.791, 9.857], [3.365, 7.484, 8.083], [2.111, 4.739, 6.603], [1.563, 8.342, 11.834], [8.258, 4.146, 9.064], [6.875, 0.624, 7.614], [3.033, 4.495, 7.898], [9.944, 7.774, 8.167], [5.698, 8.368, 12.698], [0.25, 3.262, 12.106], [5.924, 9.937, 7.066], [8.842, 2.826, 8.313], [9.796, 9.524, 10.141], [4.935, 7.755, 6.002], [0.576, 4.932, 7.101], [10.242, 9.147, 5.973], [1.33, 7.97, 10.261], [8.299, 10.145, 10.079], [5.786, 2.676, 9.712], [5.98, 1.523, 8.606], [9.536, 6.943, 10.633], [4.379, 8.708, 11.87], [9.051, 4.256, 10.444], [8.301, 7.829, 12.796], [1.67, 0.915, 8.83], [10.326, 1.927, 6.343], [8.086, 10.448, 8.459], [2.038, 4.181, 10.398], [3.036, 7.891, 12.394], [10.93, 2.76, 18.885], [8.945, 10.46, 20.283], [2.113, 6.243, 24.519], [2.136, 11.89, 19.229], [9.118, 7.688, 22.989], [5.576, 5.112, 20.309], [10.94, 7.898, 19.072], [10.693, 9.393, 20.342], [9.175, 2.748, 20.826], [2.04, 2.655, 20.882], [7.361, 3.852, 22.513], [10.885, 4.12, 20.392], [2.106, 3.799, 24.457], [3.814, 3.847, 15.146], [3.861, 5.095, 24.096], [2.086, 10.103, 20.676], [7.363, 5.102, 24.1], [2.093, 5.325, 20.479], [5.616, 11.494, 24.516], [3.819, 4.262, 20.428], [10.86, 9.095, 22.498], [3.922, 9.264, 20.308], [7.402, 2.59, 18.952], [10.981, 10.743, 18.837], [9.278, 1.56, 18.998], [5.586, 1.636, 19.051], [7.366, 11.822, 22.703], [9.118, 11.5, 24.514], [7.388, 4.121, 20.328], [3.866, 6.566, 22.704], [5.362, 2.178, 17.104], [7.414, 9.06, 20.298], [10.862, 11.821, 22.692], [7.79, 5.244, 18.639], [3.86, 3.845, 22.508], [10.715, 5.348, 18.574], [5.616, 2.436, 22.994], [10.866, 10.349, 24.082], [2.113, 2.433, 22.981], [10.854, 3.849, 22.502], [9.025, 11.904, 17.081], [3.808, 2.763, 19.102], [9.134, 7.929, 20.909], [9.114, 3.807, 24.465], [5.616, 7.684, 22.992], [6.842, 0.882, 13.41], [3.867, 10.347, 24.086], [7.376, 9.1, 22.507], [3.869, 9.093, 22.503], [3.868, 11.818, 22.695], [5.61, 6.246, 24.524], [3.372, 5.009, 18.083], [5.625, 8.205, 20.854], [2.115, 9.052, 24.451], [6.404, 10.34, 19.196], [1.946, 6.505, 18.39], [9.195, 6.567, 19.249], [9.125, 9.056, 24.464], [7.365, 6.573, 22.71], [5.639, 2.57, 20.884], [9.114, 2.44, 22.987], [2.115, 7.68, 22.985], [3.689, 3.295, 16.988], [5.608, 3.802, 24.47], [9.166, 5.275, 20.785], [5.621, 9.053, 24.462], [9.115, 6.25, 24.521], [10.864, 6.567, 22.7], [3.899, 10.776, 19.013], [7.371, 10.35, 24.092], [10.861, 5.096, 24.092], [2.116, 11.494, 24.506], [1.836, 7.083, 16.578], [7.908, 8.044, 18.644], [11.609, 9.714, 16.488], [7.597, 9.898, 16.416], [4.605, 0.82, 14.718], [7.462, 3.656, 16.395], [2.343, 1.821, 17.143], [2.102, 5.813, 14.332], [5.566, 6.755, 18.075], [5.251, 4.655, 12.777], [3.244, 7.821, 19.289], [10.799, 3.351, 16.312]]}, "run_times": ["melt and quench of 2 cells with the learned potential PET-MAD, 64 runs (156 atoms): 2,021 to 5,232 s each on 4 vCPUs (AMD EPYC, Intel Xeon).", "r²SCAN relaxation, 121 runs (156 atoms): 140 to 1,164 s each on 16 vCPUs (AMD EPYC, Intel Xeon).", "HSE06 single point, 4 runs (156 atoms): 389 to 1,005 s each on 16 vCPUs (AMD EPYC, Intel Xeon)."]}